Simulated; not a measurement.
{"material": "amorphous SiO₂/largely crystalline HfO₂ with an oxide layer of 75% Ti and 25% Bi", "family": "dipole layers between amorphous silica and largely crystalline hafnia", "design": {"dopant": "Ti", "codopant": "Bi", "share": 25}, "added_cations_1e14_per_cm2": {"Bi": 1.81, "Ti": 5.44}, "method": "Learned potentials made this structure. NEP89 quenched the two films, and PET-MAD relaxed them, and then, with every mass set to 25 u, melted the middle of the stack at 5000 K, held it at 3200 K for 4.5 ps, cooled it to 1400 K in 9 ps and then to 100 K, and relaxed it. r²SCAN at 500 eV (PAW, Γ point, dipole correction) then relaxed it for up to 12 steps, towards 0.12 eV/Å. Atoms tagged 0 stayed where the potentials put them, and those tagged 2 moved as one body. The undoped stacks' and crystalline oxides' values were calculated beforehand in the DFT code, with the same PAW files. A threshold shift is the vacuum step of a blank, which is the same stack with a layer of HfO₂, less this stack's.", "check_against_measurements": "This method missed its check: for six elements, differences between mean shifts were 0.32 V off, where 0.25 was allowed and predicting no change gives 0.44. That supports a large change's direction, and not its size. The other quantities are unchecked. No measured shift was compared for Bi. Measured with Ti alone, in other stacks: about +0.25 V for 1 nm of its oxide (Maeng et al., Applied Physics Letters 96, 082905, 2010).", "limits": "There is no silicon channel, gate metal or fixed charge, and the layer was put at the interface by hand. The potentials have no explicit long-range electrostatics. PET-MAD's energies favour large dipoles more than r²SCAN's do, so it probably exaggerates differences between layers. The slab's free faces can set its gap. The melt's height is fixed by an assumed volume for each oxide, which the added thickness mostly repeats.", "note": "This is one small glass. Its step scatters from glass to glass by 0.6 to 1.2 V, depending on the layer, so only the mean of many is a prediction. A state's shares are as the DFT code divides it among the atoms, and another division would give other shares.", "zero_of_the_shifts": "The blank only adds HfO₂ to HfO₂, which should shift nothing, yet its vacuum step lies 0.26 ± 0.05 V from that of the stack with no layer, for an unknown cause. So the zero of these shifts is unsure by about that much, and those from the blank were mostly more negative than the measured ones.", "threshold_shift_of_all_cells_V": {"mean": -0.28, "standard_error": 0.057, "cells": 126, "mean_from_the_stack_with_no_layer": -0.018}, "r2SCAN": {"vacuum_step_hafnia_less_silica_eV": -0.811, "slab_gap_eV": 3.332, "highest_filled_state_shares": {"O": 0.95, "Si": 0.0, "Hf": 0.04, "Bi": 0.0, "Ti": 0.0}, "lowest_empty_state_shares": {"O": 0.2, "Si": 0.0, "Hf": 0.03, "Bi": 0.01, "Ti": 0.77}, "threshold_shift_V": -0.682, "largest_force_left_eV_per_angstrom": 0.088, "dopants": {"Bi": {"effective_coordination_number": 3.78, "oxygen_bond_angstrom": 2.204, "share_of_its_oxygens_on_Si": 0.29, "share_of_its_oxygens_on_Hf": 0.43}, "Ti": {"effective_coordination_number": 4.4, "oxygen_bond_angstrom": 1.873, "share_of_its_oxygens_on_Si": 0.05, "share_of_its_oxygens_on_Hf": 0.68}}, "Si_O_Si_bridges": 46, "oxygens_on_one_Si": 4, "O_O_bonds": 0}, "HSE06_on_that_structure": {"vacuum_step_hafnia_less_silica_eV": -0.892, "slab_gap_eV": 4.596}, "structure_from_the_learned_potentials": {"cell_angstrom": [10.5, 10.5, 29.0], "elements": "O Si Si O O Si Si O O Si O O Si O O O O O Si O O O O O O O O O Si O O Si O O O Si Si O O O Si O O O Si O O Si O O Si Si Si O Si O O O O Si O O Si Si Si O Si Si O O O O Hf Hf O Hf Hf O O O Hf Hf O O O O O O O O O O Hf O O O Hf Hf Hf O O O O O O Hf O Hf O O O O O O O O O Hf Hf Hf O O O Hf O O O Hf O O Hf Hf Hf O O Hf O O Hf O O Hf O Hf O O O Bi Ti O Ti O O O Ti O Ti O Ti O O O Ti Bi O O O", "tags": "10001011111010010011000010101010111011110000100001011100011010100010011012111211221212221212222112122111222112121122222121111112121121222211112211111111111111111111111", "positions_angstrom": [[10.428, 0.024, 9.979], [2.773, 7.508, 6.014], [5.548, 6.995, 6.818], [3.584, 1.217, 7.759], [2.775, 1.431, 10.264], [3.217, 6.475, 8.525], [0.061, 4.882, 10.467], [2.889, 2.514, 12.727], [4.64, 10.141, 9.821], [4.916, 9.743, 11.405], [8.305, 2.534, 9.065], [2.497, 7.604, 7.614], [2.628, 1.18, 11.873], [8.548, 8.969, 5.856], [0.393, 4.509, 6.593], [8.542, 7.694, 11.03], [6.854, 7.806, 7.33], [10.115, 5.268, 8.956], [4.049, 1.084, 9.31], [6.317, 10.397, 12.014], [9.142, 8.653, 8.427], [6.147, 5.694, 6.057], [2.276, 0.732, 5.627], [8.913, 0.657, 7.394], [1.535, 4.224, 10.542], [10.33, 0.14, 5.249], [1.102, 0.752, 12.222], [8.212, 4.478, 7.3], [10.449, 10.328, 11.613], [4.796, 1.503, 5.477], [9.371, 3.947, 11.038], [2.027, 4.667, 6.547], [2.927, 6.498, 10.131], [8.941, 0.204, 12.1], [5.25, 2.127, 9.688], [0.05, 9.358, 8.847], [5.429, 3.725, 9.505], [5.153, 8.172, 11.631], [3.702, 10.492, 12.208], [0.18, 8.804, 12.125], [6.69, 4.342, 6.757], [7.545, 0.778, 5.133], [4.416, 7.71, 5.862], [2.776, 3.269, 6.137], [7.575, 0.61, 11.317], [5.593, 3.934, 7.9], [2.401, 5.958, 5.579], [9.656, 5.201, 7.408], [9.346, 6.672, 6.798], [7.492, 2.204, 11.533], [8.824, 0.057, 5.861], [2.889, 5.062, 10.933], [10.167, 7.662, 11.067], [0.561, 8.086, 9.739], [1.202, 10.078, 5.954], [2.55, 5.073, 8.035], [4.798, 6.534, 8.179], [0.17, 6.176, 11.426], [4.199, 4.351, 10.305], [6.364, 1.635, 5.89], [6.785, 4.305, 10.225], [6.475, 1.238, 7.472], [8.03, 3.282, 10.475], [3.366, 1.736, 6.244], [7.773, 1.135, 8.456], [0.888, 9.844, 7.545], [2.44, 3.842, 13.571], [8.456, 7.984, 7.122], [6.737, 3.186, 5.645], [2.96, 5.114, 12.572], [7.552, 0.187, 9.744], [1.851, 8.677, 5.361], [2.097, 7.174, 17.522], [4.551, 2.232, 23.441], [3.15, 3.767, 15.019], [9.701, 9.311, 17.704], [6.574, 0.507, 18.114], [2.8, 1.084, 23.865], [1.161, 5.367, 18.371], [4.019, 7.54, 16.422], [2.798, 10.15, 22.338], [6.303, 10.148, 22.336], [6.923, 6.603, 16.284], [4.55, 3.485, 21.859], [0.838, 4.062, 13.706], [6.302, 8.776, 23.806], [9.801, 8.775, 23.817], [8.061, 8.737, 21.855], [4.785, 6.352, 14.324], [2.798, 6.337, 23.866], [0.538, 3.507, 16.305], [4.55, 0.761, 22.05], [9.798, 4.895, 22.342], [8.05, 6.013, 22.046], [6.301, 1.084, 23.864], [0.232, 0.451, 17.221], [7.944, 3.639, 19.776], [4.55, 7.483, 23.438], [3.919, 9.762, 16.204], [1.042, 8.737, 21.855], [8.053, 3.487, 21.857], [8.5, 6.648, 19.08], [6.291, 4.695, 20.136], [6.272, 9.927, 20.172], [1.049, 0.764, 22.049], [2.797, 4.896, 22.344], [4.549, 6.01, 22.051], [2.027, 0.772, 18.349], [5.797, 7.387, 19.656], [6.302, 3.525, 23.812], [2.781, 10.299, 20.06], [8.052, 0.764, 22.046], [5.884, 9.959, 15.905], [0.182, 7.607, 17.953], [1.049, 3.486, 21.862], [2.796, 8.776, 23.806], [6.3, 6.335, 23.865], [8.052, 2.231, 23.44], [6.3, 4.897, 22.341], [3.894, 3.079, 16.75], [4.551, 8.736, 21.855], [9.472, 9.457, 19.741], [2.272, 9.251, 17.476], [4.371, 8.982, 19.74], [8.793, 3.96, 17.982], [7.654, 9.275, 17.999], [9.855, 4.551, 20.177], [8.052, 7.483, 23.437], [5.743, 4.141, 15.684], [9.796, 3.523, 23.816], [7.722, 8.35, 19.825], [1.306, 3.815, 19.659], [1.047, 7.484, 23.439], [3.086, 1.121, 16.545], [9.797, 6.331, 23.867], [9.8, 10.145, 22.34], [9.8, 1.08, 23.867], [1.048, 6.012, 22.051], [4.604, 5.709, 19.52], [0.428, 2.124, 18.965], [3.299, 7.312, 19.203], [9.765, 2.335, 17.141], [2.8, 3.526, 23.817], [1.049, 2.23, 23.444], [5.628, 2.106, 17.136], [3.173, 9.033, 14.483], [8.028, 1.167, 16.667], [7.541, 10.161, 14.671], [8.404, 7.014, 15.248], [4.709, 10.123, 18.153], [5.334, 5.904, 16.01], [2.962, 4.807, 20.284], [4.326, 5.088, 17.625], [8.945, 5.778, 14.017], [10.06, 4.49, 14.982], [9.6, 5.867, 16.363], [9.772, 5.766, 18.199], [6.506, 1.727, 14.358], [6.933, 2.665, 15.693], [2.821, 2.726, 18.497], [9.09, 8.67, 15.816], [7.365, 8.01, 13.891], [3.216, 7.27, 14.642], [6.865, 6.953, 12.161], [8.745, 3.227, 15.314], [1.828, 6.603, 15.561], [7.494, 1.832, 19.305]]}, "structure_after_r2SCAN": {"cell_angstrom": [10.5, 10.5, 29.0], "elements": "O Si Si O O Si Si O O Si O O Si O O O O O Si O O O O O O O O O Si O O Si O O O Si Si O O O Si O O O Si O O Si O O Si Si Si O Si O O O O Si O O Si Si Si O Si Si O O O O Hf Hf O Hf Hf O O O Hf Hf O O O O O O O O O O Hf O O O Hf Hf Hf O O O O O O Hf O Hf O O O O O O O O O Hf Hf Hf O O O Hf O O O Hf O O Hf Hf Hf O O Hf O O Hf O O Hf O Hf O O O Bi Ti O Ti O O O Ti O Ti O Ti O O O Ti Bi O O O", "tags": "10001011111010010011000010101010111011110000100001011100011010100010011012111211221212221212222112122111222112121122222121111112121121222211112211111111111111111111111", "positions_angstrom": [[10.447, 0.037, 9.963], [2.773, 7.508, 6.014], [5.548, 6.995, 6.818], [3.584, 1.217, 7.759], [2.756, 1.41, 10.223], [3.217, 6.475, 8.525], [0.069, 4.891, 10.469], [2.987, 2.515, 12.635], [4.655, 10.137, 9.782], [4.926, 9.723, 11.364], [8.311, 2.535, 9.054], [2.497, 7.604, 7.614], [2.648, 1.168, 11.831], [8.548, 8.969, 5.856], [0.393, 4.509, 6.593], [8.537, 7.666, 10.985], [6.854, 7.806, 7.33], [10.115, 5.268, 8.956], [4.053, 1.081, 9.301], [6.332, 10.357, 11.972], [9.142, 8.653, 8.427], [6.147, 5.694, 6.057], [2.276, 0.732, 5.627], [8.913, 0.657, 7.394], [1.55, 4.239, 10.532], [10.33, 0.14, 5.249], [1.123, 0.76, 12.216], [8.212, 4.478, 7.3], [10.462, 10.347, 11.595], [4.796, 1.503, 5.477], [9.383, 3.942, 11.028], [2.027, 4.667, 6.547], [2.923, 6.522, 10.125], [8.956, 0.251, 12.067], [5.238, 2.137, 9.694], [0.05, 9.358, 8.847], [5.434, 3.731, 9.504], [5.139, 8.149, 11.584], [3.718, 10.484, 12.158], [0.15, 8.818, 12.105], [6.69, 4.342, 6.757], [7.545, 0.778, 5.133], [4.416, 7.71, 5.862], [2.776, 3.269, 6.137], [7.569, 0.624, 11.305], [5.593, 3.934, 7.9], [2.401, 5.958, 5.579], [9.656, 5.201, 7.408], [9.346, 6.672, 6.798], [7.471, 2.216, 11.504], [8.824, 0.057, 5.861], [2.897, 5.085, 10.911], [10.152, 7.664, 11.05], [0.566, 8.088, 9.73], [1.202, 10.078, 5.954], [2.55, 5.073, 8.035], [4.798, 6.534, 8.179], [0.186, 6.19, 11.417], [4.212, 4.388, 10.286], [6.364, 1.635, 5.89], [6.8, 4.317, 10.199], [6.475, 1.238, 7.472], [8.038, 3.291, 10.46], [3.366, 1.736, 6.244], [7.773, 1.135, 8.456], [0.888, 9.844, 7.545], [2.508, 3.818, 13.492], [8.456, 7.984, 7.122], [6.737, 3.186, 5.645], [3.0, 5.15, 12.548], [7.558, 0.189, 9.736], [1.851, 8.677, 5.361], [2.271, 7.019, 17.292], [4.71, 2.161, 23.216], [3.227, 3.753, 14.924], [9.884, 9.156, 17.513], [6.723, 0.369, 17.93], [2.959, 1.013, 23.64], [1.346, 5.226, 18.126], [4.176, 7.373, 16.191], [2.957, 10.079, 22.112], [6.462, 10.077, 22.111], [7.079, 6.418, 16.146], [4.709, 3.414, 21.634], [0.905, 3.974, 13.536], [6.462, 8.704, 23.581], [9.96, 8.703, 23.592], [8.22, 8.666, 21.629], [5.026, 6.219, 14.112], [2.957, 6.265, 23.641], [0.629, 3.333, 16.102], [4.71, 0.69, 21.825], [9.957, 4.824, 22.117], [8.209, 5.942, 21.821], [6.46, 1.012, 23.639], [0.376, 0.311, 17.031], [8.107, 3.536, 19.56], [4.709, 7.412, 23.212], [4.062, 9.609, 15.976], [1.201, 8.666, 21.629], [8.212, 3.416, 21.632], [8.67, 6.563, 18.866], [6.462, 4.594, 19.906], [6.429, 9.855, 19.936], [1.208, 0.693, 21.823], [2.956, 4.825, 22.119], [4.708, 5.939, 21.826], [2.183, 0.642, 18.118], [5.966, 7.292, 19.49], [6.461, 3.454, 23.587], [2.942, 10.204, 19.837], [8.211, 0.693, 21.82], [6.022, 9.821, 15.709], [0.367, 7.458, 17.742], [1.208, 3.415, 21.636], [2.955, 8.705, 23.58], [6.459, 6.264, 23.639], [8.211, 2.16, 23.214], [6.459, 4.826, 22.116], [4.048, 2.949, 16.583], [4.71, 8.664, 21.629], [9.645, 9.329, 19.522], [2.426, 9.113, 17.245], [4.518, 8.871, 19.522], [8.951, 3.863, 17.768], [7.824, 9.15, 17.786], [10.028, 4.475, 19.936], [8.211, 7.412, 23.212], [5.834, 3.971, 15.502], [9.955, 3.452, 23.59], [7.87, 8.244, 19.615], [1.48, 3.705, 19.443], [1.206, 7.413, 23.213], [3.258, 0.992, 16.324], [9.956, 6.26, 23.641], [9.96, 10.074, 22.114], [9.959, 1.009, 23.642], [1.207, 5.94, 21.825], [4.768, 5.61, 19.326], [0.581, 2.017, 18.754], [3.474, 7.205, 18.972], [9.876, 2.188, 16.981], [2.959, 3.454, 23.592], [1.208, 2.159, 23.218], [5.775, 1.976, 16.987], [3.356, 8.854, 14.248], [8.16, 1.014, 16.454], [7.721, 10.018, 14.546], [8.537, 6.868, 15.081], [4.859, 9.972, 17.923], [5.486, 5.757, 15.825], [3.114, 4.719, 20.062], [4.484, 4.965, 17.447], [9.009, 5.635, 13.84], [10.122, 4.349, 14.812], [9.76, 5.732, 16.164], [9.947, 5.652, 18.018], [6.613, 1.574, 14.184], [7.043, 2.52, 15.505], [2.981, 2.593, 18.308], [9.261, 8.511, 15.629], [7.452, 7.893, 13.789], [3.388, 7.096, 14.388], [6.832, 6.888, 12.076], [8.829, 3.081, 15.115], [1.98, 6.495, 15.325], [7.72, 1.728, 19.052]]}, "run_times": ["melt and quench of 2 cells with the learned potential PET-MAD, 64 runs (167 atoms): 2,158 to 6,281 s each on 4 vCPUs (AMD EPYC, Intel Xeon).", "r²SCAN relaxation, 128 runs (167 atoms): 103 to 1,185 s each on 16 vCPUs (AMD EPYC, Intel Xeon).", "HSE06 single point, 4 runs (167 atoms): 488 to 725 s each on 16 vCPUs (AMD EPYC, Intel Xeon)."]}